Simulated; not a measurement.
{"formula": "Co8RuS8", "space_group": "Fm-3m", "property": "surface energy and work function", "of": {"face": "(1 0 0)", "termination": "S, with half a plane of S at 0.10 Å and 4 Co at 1.32 Å beneath it as cut"}, "method": {"name": "r²SCAN on a slab", "program": "dft"}, "notes": ["The cut isn't flat, but goes round some atoms.", "The cut breaks 8.3 Co–S (2.12 Å) and 4.1 Ru–S (2.36 Å) bonds per nm², for the two new faces together.", "The slab is bare and stoichiometric. A learned potential (PET-OMat) chose its cut and starting positions, from which r²SCAN relaxed it.", "The remaining notes are on the crystal's structure and ground state.", "r²SCAN puts the magnetic metals Cr, Fe and Co too low in energy beside many of their compounds, so this crystal's energy above the hull may be too high."], "caution": "Some of these results are doubtful; see the notes after them.", "structure": {"cell": {"a": 9.826}, "sites": [["Co", "32f", 0.3748, 0.3748, 0.3748], ["Ru", "4a", 0, 0, 0], ["S", "8c", 0.25, 0.25, 0.25], ["S", "24e", 0.2403, 0, 0]], "relaxed_in": "r²SCAN", "starting_structure": "a calculated one from the Materials Project", "slab": {"atoms": 68, "thickness_A": 19.6, "surface_cell": {"a": 6.95, "b": 6.95, "gamma": 89.8}}}, "values": {"surface_energy_J_per_m2": null, "work_function_eV": null}, "ground_state": {"method": "r²SCAN", "program": "dft", "energy_above_hull_meV_per_atom": 17, "magnetic_order": "antiferromagnetic"}, "notes_on_the_results": {"notes": ["The slab, or the cell that it's set against, may not have kept the crystal's state of spins and orbitals. So its figures are unreliable, and none is given as a value.", "The remaining notes are on the crystal's structure and ground state.", "DFT often gives a metal weak moments that the real one lacks, so this one's may not be real.", "In its magnetic order, a distortion strains the crystal by up to 0.3%, which is averaged out in the structure that is given."], "on_the_method": {"known_error": "None applies, since it gives no value."}}, "run_times": {"this_property": ["The learned potential PET-OMat, first guess at the structure, which DFT may not use (34 atoms): 14 s on 4 vCPUs (AMD EPYC).", "The learned potential PET-OMat, screening and relaxations of candidate slabs, 4 runs: from 2.3 min (at most 96 atoms, 1 face) to 2.6 min (at most 96 atoms, 3 faces) on 16 vCPUs (AMD EPYC), summing to 9.7 min.", "r²SCAN relaxation in a fixed cell, 4 runs (68 atoms, spin-polarised, cell with vacuum): from 5.8 min (24 k-points, 9 steps) to 21 min (18 k-points, 10 steps) on 16 vCPUs (AMD EPYC), summing to 44 min.", "r²SCAN single point, 7 runs (spin-polarised): from 67 s (34 atoms, 448 k-points) to 12 min (68 atoms, 64 k-points, cell with vacuum) on 16 vCPUs, summing to 40 min.", "Together these used 25 vCPU-hours.", "These runs were for 4 cuts of its faces together."]}}